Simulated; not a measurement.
{"formula": "Sc2Rh2Au", "space_group": "P4/mbm", "property": "optical response and colour of a metal", "method": {"name": "r²SCAN", "program": "dft", "known_error": "In our tests on 21 metals, its reflectance near 633 nm missed the measured one by 4 percentage points in the median, but by 19 to 28 in copper, TiN and AuAl₂, and in an earlier test by 38 in VN."}, "notes": ["The spectrum is that of independent particles, without local fields or spin–orbit coupling. The free electrons' damping isn't calculated, but taken as 0.1 eV. The transitions between bands are smeared by 0.1 eV, and their lifetimes, which would smooth peaks and dips, are left out.", "A reflectance is a flat surface's at normal incidence, and the colour is that of its mirror reflection in daylight. They and ε are means over polarisations. The film is free-standing and has that mean ε, and the sunlight is AM1.5G. The sphere is far smaller than the wavelength, and a value for a range is a mean over photon energy.", "r²SCAN puts the filled d bands of Au too high, so any transitions from them begin too low, in a true metal by some tenths of an eV.", "The lowest plasmon is taken as the first energy at which ε₁ rises through zero with an ε₂ under 2, or under 5 if that zero is sharp. The strongest peak of energy loss can lie far higher. Over 8 eV ε₁ often grazes zero, so the plasmon can be many eV wide, and another zero could have counted. Its energy hasn't been tested against measurement."], "structure": {"cell": {"a": 7.173, "c": 3.377}, "sites": [["Sc", "4g", 0.167, 0.667, 0], ["Rh", "4h", 0.3639, 0.8639, 0.5], ["Au", "2b", 0, 0, 0.5]], "relaxed_in": "r²SCAN", "starting_structure": "a calculated one from the Alexandria database"}, "values": {"unscreened_plasma_energy_of_free_electrons_eV": 3.5, "least_unscreened_plasma_energy_over_polarisations_eV": 3.07, "polarisation_of_plasmon_and_onset": "across c", "lowest_plasmon_eV": 10.91, "interband_onset_eV": null, "reflectance_percent": {"450 nm": 51, "550 nm": 54, "633 nm": 58, "650 nm": 59}, "permittivity_at_633_nm": {"ε1": -2.9, "ε2": 21}, "interband_ε2": {"0.5 eV": 72, "0.75 eV": 46, "1 eV": 36, "1.25 eV": 32, "1.5 eV": 28, "2 eV": 20, "3 eV": 14, "5 eV": 9.5}, "plasmonic_quality_−ε1/ε2_at_633_nm": 0.13, "colour_CIELAB": {"L*": 78, "a*": 2, "b*": 3, "C*": 4}, "sunlight_absorbed_by_an_opaque_piece_percent": 41, "daylight_through_a_10_nm_film_percent": 23, "width_of_hyperbolic_range_eV": 0.0, "absorption_of_a_small_sphere_in_water_um2_per_um3": {"400 to 700 nm": 15, "700 to 1350 nm": 4.5}, "mean_interband_ε2_from_800_to_2500_nm": 40}, "ground_state": {"method": "r²SCAN", "program": "dft", "energy_above_hull_meV_per_atom": 102, "magnetic_order": "none"}, "notes_on_the_results": {"notes": ["The free electrons' plasma energy is 3.50 eV (3.7 across c and 3.1 along c). The plasmon is given for light polarised across c, where the crystal conducts best. That polarisation's ε₁ first rises through zero at 0.86 eV, but with an ε₂ of 32 that is too damped to count as a plasmon. The lowest zero that is sharp, or has little loss, is the plasmon at 10.91 eV.", "For light polarised across c, the ε₂ of the transitions between bands is already over 1 at 0.3 eV, the lowest energy that is looked at, so no onset is given. A clear window, in which it stays under 1 just above the plasmon, is looked for only where the plasmon lies under 5 eV.", "At 633 nm, depending on the polarisation, it reflects 57% across c and 59% along c, a contrast of 2 points.", "The absorption of a small sphere of it in water has no strong, clear peak between 0.5 and 5 eV, but rises to 58 μm² per μm³ by 5 eV. The sphere's plasmon needs ε₁ near −3.5 and a small ε₂.", "From 0.86 eV to 1.78 eV, ε₁ is negative for one polarisation and positive for another, and that is the widest of several such stretches. But to count as hyperbolic it has to be larger in size than ε₂ in both, and no such range is 0.05 eV wide. Within that stretch it comes nearest at 1.32 eV, where ε is 7.7 + 31i across c and −17 + 30i along c."]}, "run_times": {"this_property": ["r²SCAN single point with independent-particle optics (10 atoms, 350 k-points, 175-point k-mesh for the optics, 169 bands, k·p interpolation between the k-points): 62 s on 4 vCPUs (AMD EPYC)."]}}